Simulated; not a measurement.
{"formula": "VCoSb", "space_group": "F-43m", "property": "Mössbauer parameters", "of": {"nucleus": "121Sb"}, "method": {"name": "r²SCAN", "program": "dft", "known_error": "In our tests its isomer shifts missed 16 measured ones by 0.5 mm/s on average, and its quadrupole couplings missed 83 measured ones of various elements, three of them Sb's, by 10% in the median."}, "notes": ["The parameters are for atoms at rest. Velocities are for the γ ray of 37.13 keV.", "The hyperfine field rests on the calculated magnetic order, leaves out its orbital and dipolar parts, and isn't given as a value. At Sb in Pd₂MnSb it was 15% too large (Phys. Rev. C 13, OSTI 7362589).", "The isomer shift is against InSb, from the density at the nucleus by a straight line that is fitted to the measured shifts of 16 sites. In our tests that line put InSb itself at +0.47 mm/s, and not at zero. How well it ranks similar crystals hasn't been tested.", "The values leave out spin–orbit coupling.", "The remaining notes are on the crystal's structure and ground state.", "r²SCAN puts the magnetic metals Cr, Fe and Co too low in energy beside many of their compounds, so one that has been made can seem unstable, most of all where that element is among its competing phases.", "r²SCAN can give a metal moments that are too large, or that the real one lacks, and can choose the wrong order.", "r²SCAN's large moments on V made several metals' volumes over 5% too large in our tests."], "structure": {"cell": {"a": 5.812}, "sites": [["V", "4a", 0, 0, 0], ["Co", "4c", 0.25, 0.25, 0.25], ["Sb", "4b", 0.5, 0.5, 0.5]], "relaxed_in": "r²SCAN", "starting_structure": "a calculated one from the Materials Project"}, "values": {"sites": {"Sb": {"isomer_shift_mm_per_s": 2.9, "quadrupole_coupling_mm_per_s": 0, "contact_hyperfine_field_T": null}}}, "ground_state": {"method": "r²SCAN", "program": "dft", "energy_above_hull_meV_per_atom": 53, "magnetic_order": "ferrimagnetic"}, "notes_on_the_results": {"notes": ["At Sb the calculation gives a contact hyperfine field of −15.5 T, counted as positive along the crystal's net spin moment.", "By Löwdin's projections, Sb's valence shell holds 1.56 s and 3.84 p electrons. These counts move charge from anions to cations, so they compare only between sites with like neighbours, and to about 0.03 electron. In a few test crystals an s electron was worth about −19 mm/s of shift, and a p electron +1."]}, "run_times": {"this_property": ["r²SCAN single point with electric field gradients (3 atoms, 27×27×27 k-mesh, spin-polarised): 35 s on 16 vCPUs (AMD EPYC).", "r²SCAN single point with electric field gradients (3 atoms, 20×20×20 k-mesh, spin-polarised): 38 s on 4 vCPUs (AMD EPYC).", "r²SCAN single point (3 atoms, 16×16×16 k-mesh, spin-polarised): 41 s on 4 vCPUs (AMD EPYC).", "Together these used 15 vCPU-minutes."]}}